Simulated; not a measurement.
{"formula": "Mg2GeS4", "space_group": "Pnma", "property": "Bader charges", "method": {"name": "r²SCAN, with Bader's analysis of the density", "program": "our DFT code", "known_error": "In our tests on over 100 crystals, our DFT code's and VASP's mean charges of an element differed by 0.01 e in the median, and by about 0.3 e at most, in perchlorates, where our DFT code's match a calculation with all the electrons."}, "notes": ["A Bader charge is not an oxidation state: in a salt it's usually smaller, and in an alloy it also counts how the atoms share the space.", "Our own script averages the atoms' charges, and gives any maximum of the density on a bond between two like atoms of a non-metal or metalloid to those atoms.", "The remaining notes are on the crystal's structure and ground state.", "The gap in r²SCAN is typically 20 to 30% too narrow, by our tests."], "structure": {"cell": {"a": 12.83, "b": 7.463, "c": 6.024}, "sites": [["Mg", "4a", 0, 0, 0], ["Mg", "4c", 0.2307, 0.25, 0.4957], ["Ge", "4c", 0.4107, 0.25, 0.913], ["S", "4c", 0.0685, 0.25, 0.744], ["S", "4c", 0.4075, 0.25, 0.2763], ["S", "8d", 0.167, 0.5179, 0.2492]], "relaxed_in": "r²SCAN", "starting_structure": "a calculated one from the Materials Project"}, "values": {"mean_charges_e": {"Mg": 1.71, "Ge": 1.45, "S": -1.22}, "mean_basin_volumes_Å3": {"Mg": 5.8, "Ge": 12.8, "S": 29.9}}, "ground_state": {"method": "r²SCAN", "program": "our DFT code", "energy_above_hull_meV_per_atom": 0, "magnetic_order": "none"}, "run_times": {"this_property": ["Our DFT code, r²SCAN single point with Bader charges (28 atoms, 90 k-points): 15 s on 16 vCPUs (AMD EPYC)."]}}